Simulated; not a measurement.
{"formula": "La3Zn2In3", "space_group": "Cmcm", "property": "optical response and colour of a metal", "method": {"name": "r²SCAN", "program": "dft", "known_error": "In our tests on 21 metals, its reflectance near 633 nm missed the measured one by 4 percentage points in the median, but by 19 to 28 in copper, TiN and AuAl₂, and in an earlier test by 38 in VN."}, "notes": ["The spectrum is that of independent particles, without local fields or spin–orbit coupling. The free electrons' damping isn't calculated, but taken as 0.1 eV. The transitions between bands are smeared by 0.1 eV, and their lifetimes, which would smooth peaks and dips, are left out.", "A reflectance is a flat surface's at normal incidence, and the colour is that of its mirror reflection in daylight. They and ε are means over polarisations. The film is free-standing and has that mean ε, and the sunlight is AM1.5G. The sphere is far smaller than the wavelength, and a value for a range is a mean over photon energy.", "r²SCAN misplaces the f levels of La, so the transitions from or to them are unreliable.", "The lowest plasmon is taken as the first energy at which ε₁ rises through zero with an ε₂ under 2, or under 5 if that zero is sharp. The strongest peak of energy loss can lie far higher. Over 8 eV ε₁ often grazes zero, so the plasmon can be many eV wide, and another zero could have counted. Its energy hasn't been tested against measurement."], "values": {"unscreened_plasma_energy_of_free_electrons_eV": 1.68, "least_unscreened_plasma_energy_over_polarisations_eV": 1.5, "polarisation_of_plasmon_and_onset": "along b", "lowest_plasmon_eV": 11.82, "interband_onset_eV": null, "reflectance_percent": {"450 nm": 54, "550 nm": 55, "633 nm": 56, "650 nm": 56}, "permittivity_at_633_nm": {"ε1": -0.34, "ε2": 23}, "interband_ε2": {"0.5 eV": 54, "0.75 eV": 42, "1 eV": 33, "1.25 eV": 31, "1.5 eV": 26, "2 eV": 22, "3 eV": 11, "5 eV": 6.6}, "plasmonic_quality_−ε1/ε2_at_633_nm": 0.01, "colour_CIELAB": {"L*": 79, "a*": -1, "b*": 2, "C*": 2}, "sunlight_absorbed_by_an_opaque_piece_percent": 44, "daylight_through_a_10_nm_film_percent": 22, "width_of_hyperbolic_range_eV": 0.0, "absorption_of_a_small_sphere_in_water_um2_per_um3": {"400 to 700 nm": 17, "700 to 1350 nm": 4.7}, "mean_interband_ε2_from_800_to_2500_nm": 36}, "structure": {"cell": {"a": 4.81, "b": 11.346, "c": 15.921}, "sites": [["La", "4c", 0, 0.1296, 0.25], ["La", "8f", 0, 0.4009, 0.1064], ["Zn", "8f", 0, 0.2972, 0.6003], ["In", "4c", 0, 0.8334, 0.25], ["In", "8f", 0, 0.1178, 0.0385]], "relaxed_in": "r²SCAN", "starting_structure": "a calculated one from the Alexandria database"}, "ground_state": {"method": "r²SCAN", "program": "dft", "energy_above_hull_meV_per_atom": 32, "magnetic_order": "none"}, "notes_on_the_results": {"notes": ["The free electrons' plasma energy is 1.68 eV (1.7 along a, 1.8 along b and 1.5 along c). The plasmon is given for light polarised along b, where the crystal conducts best. That polarisation's ε₁ first rises through zero at 0.17 eV, but with an ε₂ of 116 that is too damped to count as a plasmon. The lowest zero that is sharp, or has little loss, is the plasmon at 11.82 eV.", "For light polarised along b, the ε₂ of the transitions between bands is already over 1 at 0.3 eV, the lowest energy that is looked at, so no onset is given. A clear window, in which it stays under 1 just above the plasmon, is looked for only where the plasmon lies under 5 eV.", "At 633 nm, by axis, ε is 0.81 + 23i along a, −1.3 + 26i along b and −0.48 + 20i along c. Depending on the polarisation, it reflects 55% along a, 58% along b and 54% along c, a contrast of 4 points.", "The absorption of a small sphere of it in water has no strong, clear peak between 0.5 and 5 eV, but rises to 81 μm² per μm³ by 5 eV. The sphere's plasmon needs ε₁ near −3.5 and a small ε₂.", "From 1.88 eV to 2.28 eV, ε₁ is negative for one polarisation and positive for another, and that is the widest of several such stretches. But to count as hyperbolic it has to be larger in size than ε₂ in both, and no such range is 0.05 eV wide. Within that stretch it comes nearest at 2.12 eV, where ε is 1.0 + 20i along a, −5.0 + 23i along b and 1.2 + 19i along c."]}, "run_times": {"this_property": ["r²SCAN single point with independent-particle optics (16 atoms, 160 k-points, 40-point k-mesh for the optics, 288 bands, k·p interpolation between the k-points): 88 s on 16 vCPUs (AMD EPYC)."]}}